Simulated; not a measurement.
{"formula": "Pu2SiO5", "space_group": "C2/c", "property": "magnetic ground state among collinear orders", "method": {"name": "r²SCAN+U (U = 1 eV on Pu)", "program": "dft", "known_error": "Our tests don't give its error for the magnetic order of a compound of Np or Pu, and it can choose the wrong order, or give one to a crystal that really has none."}, "notes": ["The moments are spins alone, and a site's is that within a sphere whose radius is about 0.4 of its atom's shortest bond.", "A label such as Pu1 counts that element's sites, in the structure's order.", "The values with spin–orbit coupling rest on a further run, with no atom moved and the spins started along c. All the others leave it out. A small change in an actinide's spin doesn't show that the coupling matters little.", "The moments on plutonium are the spins alone, without the orbital moment, which opposes the spin and is usually as large or larger. The real moments on plutonium, and their order, may be quite different, or they may vanish. With five 5f electrons plutonium's real moment is about 1 μB at most, and with six it is zero, so a larger spin here doesn't mean a larger real moment.", "With spin–orbit coupling a gap in r²SCAN+U is usually too narrow, so it needn't be nearer the real one than the gap without."], "caution": "Some of these results are doubtful; see the notes after them.", "structure": {"cell": {"a": 14.708, "b": 7.058, "c": 10.894, "beta": 121.87}, "sites": [["Pu", "8f", 0.0372, 0.2486, 0.4729], ["Pu", "8f", 0.1496, 0.0988, 0.8423], ["Si", "8f", 0.1803, 0.4171, 0.3047], ["O", "8f", 0.0123, 0.082, 0.8888], ["O", "8f", 0.0989, 0.4863, 0.1379], ["O", "8f", 0.1223, 0.2309, 0.3245], ["O", "8f", 0.1936, 0.4199, 0.9193], ["O", "8f", 0.2029, 0.1365, 0.6673]], "relaxed_in": "r²SCAN+U (U = 1 eV on Pu)", "starting_structure": "a guess, made by putting other elements into another crystal's structure, and relaxing or resizing it with learned potentials"}, "values": {"magnetic_order": "antiferromagnetic", "kind_of_order_is_decided_in_this_method": true, "net_moment_μB_per_formula_unit": 0.0, "site_moments_μB": {"Pu1": [4.37, -4.37], "Pu2": [4.39, -4.39]}, "with_spin_orbit": {"sizes_of_spin_moments_μB": {"Pu": 4.23}}, "without_it_on_the_same_k_points": {"sizes_of_spin_moments_μB": {"Pu": 4.38}}, "list_of_orders": [{"order": "spins opposed in all of the Pu1–Pu2 pairs at 3.61 Å, all at 3.64 Å, none of the Pu2–Pu2 pairs at 3.79 Å and none of the Pu1–Pu2 pairs at 4.31 Å", "energy_meV_per_magnetic_atom": -2.7}, {"order": "the ground state's order (spins opposed in all of the Pu1–Pu2 pairs at 3.61 Å, all at 3.64 Å, all of the Pu2–Pu2 pairs at 3.79 Å and none of the Pu1–Pu2 pairs at 4.31 Å)", "energy_meV_per_magnetic_atom": -2.5}, {"order": "spins opposed in none of the Pu1–Pu2 pairs at 3.61 Å, all at 3.64 Å, none of the Pu2–Pu2 pairs at 3.79 Å and none of the Pu1–Pu2 pairs at 4.31 Å", "energy_meV_per_magnetic_atom": -1.8}, {"order": "parallel spins", "energy_meV_per_magnetic_atom": 0}]}, "ground_state": {"method": "r²SCAN+U", "program": "dft", "energy_above_hull_meV_per_atom": 0}, "notes_on_the_results": {"notes": ["By their coarse meshes of k-points, the list's energies can be several meV off.", "Spins are opposed in all of the Pu1–Pu2 pairs at 3.61 Å and in all at 3.64 Å. The spins form alternating (100) layers, 0.9 to 2.5 Å apart.", "This is the lowest state found from 53 collinear starts. The list's distances and energies, per Pu, are from rougher runs with fewer k-points, on the structure relaxed from parallel spins. With the full k-points, and relaxed only where that promised a gain, this state lies 2.6 meV per Pu below parallel spins. Relaxing this order promised next to no gain, so its structure is the one to which the parallel start relaxed. The order that is lowest in the list has no final run to set against this one, so the pattern of the opposed spins is in doubt. The list leaves out further states, from −1.8 up.", "The electrons with a U may settle in several states, and this is the lowest that a search found in this cell.", "The ground state's band edges weren't searched for again with spin–orbit coupling, so its gap with that may be too wide."]}}